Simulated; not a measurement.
{"title": "The resistivity that dilute Cu adds to RhSi", "method": "Plane-wave PAW DFT in our DFT code, at 570 eV with a Fermi–Dirac smearing of 0.1 eV. In a small cell of 64 sites, r²SCAN relaxed each defect from one or more shaken starts with no symmetry, and the lowest end was searched for lower electronic and magnetic states in each functional but LAK, which is run without spin, and only where r²SCAN finds no moment. A moment that gains under 0.01 eV is dropped. That form, and up to two within 0.2 eV of it, were then relaxed with their symmetry held in a large cell of 192 sites at the crystal's own lattice, which chose between them. The resistivity is that of a lone defect in the infinite metal, to all orders in the large cell's self-consistent potential (on 3×3×3 k-points), and is averaged over its equivalent sites and orientations. One at.% is one defect for each 100 of the crystal's atoms. PBEsol, RPBE and LAK take the same structure, scaled to their own volume of the crystal. It's the cold, dilute limit, with no phonons, clusters or Kondo effect, and with no spin–orbit coupling unless that is named.", "our tests": "In our r²SCAN tests on about ten symmetric defects in six good metals, a denser mesh or a smearing of 0.04 eV changed the resistivity by at most 2%, and a cell of half the size by at most 4% (or 5% for one very weak scatterer). On 28 impurities' places, about twice as many fresh starts of the same kinds found nothing lower by more than about 0.01 eV, but other kinds of start often did. The functionals' spread is no bound on the error. Where H, B, C, N, O, F, P, S, Cl or Ar stands for a host atom, it was also searched from farther off that site. That found a lower form or pair at about one site in five, as their records say. Other guests had that search only in a few roomy hosts. About 600 of the searched sites also had a wider search in VASP, which led to a still lower form or pair at about 4% of them, so some of the rest probably have one too.", "lab check": "This method passed its lab check on elemental metals. The main method differed from the measured residual resistivities of 67 solutes and vacancies, in 12 elemental metals, by 30% on average, where our limit for passing is 35%. The 6 vacancies were off by a factor of 1.6 on average (5 too high), and the 12 solutes in cobalt by a factor of 1.6 on average (11 too low). The worst was a magnetic solute, too low by a factor of 4.9 in r²SCAN, but within a quarter in three other functionals. The main method differed from 6 less certain values, among them Ru's only two, by a factor of 2.3 on average. We found no measurement for Rh, Ir or a compound.", "host": {"formula": "RhSi", "structure": "MnP type", "space group": "Pnma (62)", "a, b and c in r²SCAN, Å": [5.545, 3.095, 6.372]}, "defects": [{"defect": "Cu on the Si site", "the added resistivity in the dilute limit, in µΩ·cm per at.%, as a mean over directions": {"r²SCAN": 173.0, "PBEsol": 171.0, "RPBE": 185.0, "LAK": 184.0}, "the methods' range, as % of their mean": 8, "that resistivity along each axis, in r²SCAN": {"a": 382.0, "b": 32.7, "c": 104.0}, "that resistivity from the small cell, in r²SCAN": {"relaxed": 185.0, "with the host's atoms left on their sites": 175.0}, "the relaxed defect, in r²SCAN": {"nearest atoms' distances from it, Å (and those of their sites in the perfect crystal)": ["2 Si at 2.50 (2.60)", "1 Rh at 2.51 (2.42)", "1 Rh at 2.54 (2.40)", "2 Rh at 2.54 (2.43)", "2 Rh at 2.64 (2.57)", "2 Si at 3.01 (3.10)"], "largest move of a host atom, Å": 0.15, "distance from the site's middle, Å": 0.08, "swelling of the crystal at a fixed number of sites, Å³, from the stress": 0.2, "Bader charge, e": 0.08, "host atoms' median Bader charges, e": {"Si": 0.81, "Rh": -0.81}}, "search": {"starts": 1}, "doubts": ["Some of these results are doubtful; see the notes after them."], "notes_on_the_results": {"doubts": ["Defects add very much in this crystal, as they do in semimetals. The value is only the slope at vanishing concentration, with the pure, cold crystal's Fermi level. A whole at.% would shift and blur the bands, and may add far less, as it may at room temperature."]}}, {"defect": "Cu on the Rh site", "the added resistivity in the dilute limit, in µΩ·cm per at.%, as a mean over directions": {"r²SCAN": 89.1, "PBEsol": 89.4, "RPBE": 93.0, "LAK": 93.6}, "the methods' range, as % of their mean": 5, "that resistivity along each axis, in r²SCAN": {"a": 187.0, "b": 28.6, "c": 52.0}, "that resistivity from the small cell, in r²SCAN": {"relaxed": 81.7, "with the host's atoms left on their sites": 79.2}, "the relaxed defect, in r²SCAN": {"nearest atoms' distances from it, Å (and those of their sites in the perfect crystal)": ["1 Si at 2.43 (2.39)", "2 Si at 2.47 (2.44)", "2 Si at 2.52 (2.48)", "1 Si at 2.57 (2.51)", "1 Rh at 2.74 (2.84)", "1 Rh at 2.77 (2.86)", "2 Rh at 2.91 (2.97)"], "largest move of a host atom, Å": 0.1, "swelling of the crystal at a fixed number of sites, Å³, from the stress": -0.6, "Bader charge, e": 0.01, "host atoms' median Bader charges, e": {"Si": 0.8, "Rh": -0.81}}, "search": {"starts": 1}, "doubts": ["Some of these results are doubtful; see the notes after them."], "notes_on_the_results": {"doubts": ["Defects add very much in this crystal, as they do in semimetals. The value is only the slope at vanishing concentration, with the pure, cold crystal's Fermi level. A whole at.% would shift and blur the bands, and may add far less, as it may at room temperature."]}}], "where it sits": {"about": "Each place's energy over the lowest one's, in eV, with any host atom that it replaces returned to the crystal. Vibrations are left out, and this doesn't say how much dissolves. The energies depend on the host's chemical potentials, and are given at the two outer bounds, where one of its own point defects costs nothing. A compound that forms a second phase first can stop an eV or more short of either. A functional is left out if those defects lack it, or if in it they would form by themselves. A place that is lowest at both bounds is lowest at any composition, and otherwise these don't settle it.", "at the bound that is rich in Rh": {"on the Si site": {"r²SCAN": 0.0, "PBEsol": 0.0, "RPBE": 0.0}, "on the Rh site": {"r²SCAN": 2.52, "PBEsol": 2.49, "RPBE": 2.32}}, "at the bound that is rich in Si": {"on the Si site": {"r²SCAN": 3.68, "PBEsol": 3.54, "RPBE": 3.35}, "on the Rh site": {"r²SCAN": 0.0, "PBEsol": 0.0, "RPBE": 0.0}}, "halfway between those": {"on the Si site": {"r²SCAN": 0.58, "PBEsol": 0.53, "RPBE": 0.52}, "on the Rh site": {"r²SCAN": 0.0, "PBEsol": 0.0, "RPBE": 0.0}}}, "series": ["The resistivity of Cu in place of an atom in conductors for wiring (those whose own defects typically add over 60 µΩ·cm per at.%)", "The resistivity of foreign atoms on the Si site of RhSi", "The resistivity of foreign atoms on the Rh site of RhSi"], "structures, in r²SCAN": {"crystal": {"primitive vectors, Å": [[0.0, -3.0947, 0.0], [-5.545, 0.0, 0.0], [0.0, 0.0, -6.3721]], "atoms, Å": ["Si -1.7534 -2.3211 -0.3642", "Si -3.7915 -0.7737 -6.008", "Si -4.5259 -2.3211 -2.8219", "Si -1.0191 -0.7737 -3.5502", "Rh -2.7604 -2.3211 -4.4763", "Rh -2.7846 -0.7737 -1.8959", "Rh -5.5329 -2.3211 -5.0819", "Rh -0.0121 -0.7737 -1.2902"], "supercell, in primitive vectors": [[-3, 2, 0], [-3, -2, 0], [3, 0, 2]]}, "Cu on the Si site": {"place in the crystal, Å": [-1.753, -2.321, -0.364], "nearest atoms, from there": ["Cu -0.053 0 0.061", "Rh 1.834 0 1.721", "Rh -1.084 -1.59 -1.624", "Rh -1.084 1.59 -1.624", "Si -2.001 1.442 0.678", "Si -2.001 -1.442 0.678", "Rh 1.749 -1.627 -0.972", "Rh 1.749 1.627 -0.972", "Rh -1.044 0 2.403", "Si -0.003 -3.008 -0.002", "Si -0.003 3.008 -0.002", "Si 0.719 1.509 3.211", "Si 0.719 -1.509 3.211", "Si 0.733 -1.539 -3.197", "Si 0.733 1.539 -3.197", "Si 2.752 0 -2.433", "Si -2.758 0 -2.471", "Rh 1.768 -3.036 1.653", "Rh 1.768 3.036 1.653", "Si 3.503 -1.525 0.705", "Si 3.503 1.525 0.705", "Rh -1.01 3.01 2.248", "Rh -1.01 -3.01 2.248", "Rh -3.796 0 1.667", "Rh -3.827 1.531 -0.927", "Rh -3.827 -1.531 -0.927", "Rh -1.007 0 -4.141"]}, "Cu on the Rh site": {"place in the crystal, Å": [-2.76, -2.321, -4.476], "nearest atoms, from there": ["Cu 0.009 0 0.048", "Si -1.035 -1.59 -1.523", "Si -1.035 1.59 -1.523", "Si -1.781 0 1.685", "Si 1.021 0 -2.312", "Si 1.752 -1.601 0.919", "Si 1.752 1.601 0.919", "Rh 2.676 0 -0.588", "Rh -2.679 0 -0.611", "Rh -0.024 -1.528 2.528", "Rh -0.024 1.528 2.528", "Rh 0 -3.143 -0.004", "Rh 0 3.143 -0.004", "Si -1.759 -3.108 1.655", "Si -1.759 3.108 1.655", "Si 1.011 3.119 -2.256", "Si 1.011 -3.119 -2.256", "Rh -0.023 1.571 -3.77", "Rh -0.023 -1.571 -3.77", "Si 3.749 0 1.662", "Si -3.785 1.557 0.92", "Si -3.785 -1.557 0.92", "Rh -2.767 -3.116 -0.601", "Rh -2.767 3.116 -0.601", "Si 1.009 0 4.093", "Rh 2.769 3.13 -0.61", "Rh 2.769 -3.13 -0.61"]}}, "run_times": ["r²SCAN relaxation of the perfect crystal in our DFT code (8 atoms): 25 s on 8 vCPUs (AMD EPYC).", "r²SCAN relaxations from several starts, without symmetry, in our DFT code, 2 runs (64 atoms): 423 to 699 s each on 16 vCPUs (Intel Xeon, Intel Xeon 6975P-C).", "r²SCAN search for lower electronic states in our DFT code, 2 runs (64 atoms): 710 to 866 s each on 16 vCPUs (Intel Xeon, Intel Xeon 6975P-C).", "PBEsol stresses of the perfect crystal, for its volume, in our DFT code (8 atoms): 35 s on 8 vCPUs (AMD EPYC).", "PBEsol search for lower electronic states in our DFT code, 2 runs (64 atoms): 258 to 340 s each on 16 vCPUs (Intel Xeon, Intel Xeon 6975P-C).", "RPBE stresses of the perfect crystal, for its volume, in our DFT code (8 atoms): 33 s on 8 vCPUs (AMD EPYC).", "RPBE search for lower electronic states in our DFT code, 2 runs (64 atoms): 174 to 235 s each on 16 vCPUs (AMD EPYC, Intel Xeon).", "r²SCAN relaxation in our DFT code, 2 runs (192 atoms): 647 to 976 s each on 16 vCPUs (AMD EPYC 9755).", "r²SCAN residual resistivity in our DFT code, 6 runs (64 to 192 atoms): 201 to 1,047 s each on 16 vCPUs (AMD EPYC 9755, Intel Xeon, Intel Xeon 6975P-C).", "PBEsol residual resistivity in our DFT code, 2 runs (192 atoms): 537 to 842 s each on 16 vCPUs (Intel Xeon, Intel Xeon 6975P-C).", "RPBE residual resistivity in our DFT code, 2 runs (192 atoms): 754 to 1,371 s each on 16 vCPUs (Intel Xeon).", "LAK stresses of the perfect crystal, for its volume, in our DFT code (8 atoms): 53 s on 8 vCPUs (AMD EPYC).", "LAK residual resistivity in our DFT code, in which at least one calculation stopped for want of memory: 394 s on 16 vCPUs (Intel Xeon 6975P-C).", "LAK residual resistivity in our DFT code (192 atoms): 41 s on one H100.", "r²SCAN single point on the perfect supercell in our DFT code, 2 runs (64 to 192 atoms): 18 to 45 s each on 16 vCPUs (AMD EPYC).", "PBEsol single point on the perfect supercell in our DFT code (192 atoms): 60 s on 16 vCPUs (Intel Xeon).", "RPBE single point on the perfect supercell in our DFT code (192 atoms): 29 s on 16 vCPUs (AMD EPYC).", "r²SCAN stresses of the perfect crystal, for its volume, in our DFT code (8 atoms): 57 s on 8 vCPUs (AMD EPYC).", "LAK residual resistivity in our DFT code (192 atoms): 469 s on 16 vCPUs (AMD EPYC)."]}